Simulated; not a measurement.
{"material": "amorphous La₀.₈Al₀.₂O₁.₂₉N₀.₁₄ on 4H-SiC", "family": "amorphous insulators on GaN and silicon carbide", "design": {"channel": "4H-SiC", "host": "La", "guest": "Al", "share": 0.2, "nitrogen": 0.1}, "what": "one periodic stack of amorphous La₀.₈Al₀.₂O₁.₂₉N₀.₁₄ and 4H-SiC(0001), with two interfaces", "formula": "Al7La29C120H24N6O57Si120", "method": "Quenched from the melt with the learned potential PET-MAD, and partly relaxed in r²SCAN with the channel's inner planes held. The barriers use this stack's line-up, HSE06 edges for the channel, and dielectric-dependent PBE0 edges for the vibrating glass. The channel is two mirrored halves, whose backs are capped with hydrogen and face each other across a gap.", "check_against_measurements": {"summary": "Barriers for holes were compared with 18 photoemission values from three groups, mostly of simple oxides on GaN. A change of insulator within one group's values was 0.63 eV off, against 1.03 eV for predicting no change, but among the metal oxides alone it was hardly better than predicting no change. Barriers for electrons failed the same check (1.6 eV off, no better than no change), and oxynitrides, the interface's own dipole and the other properties are unchecked.", "properties": {"barrier for holes": {"bar": "missed, with an error in a change of 0.63 eV, where 0.5 was allowed and predicting no change gives 1.03", "least_change_taken_as_resolved": "0.65 eV"}}, "failed": {"barrier for electrons": "an error in a change of 1.63 eV, against a bar of 0.50 and 1.60 for predicting no change"}}, "known_limit": "Against 12 measured cases on GaN and SiC, ten of this method's conduction edges were within about 0.8 eV, as often high as low. MgO's was about 3 eV too low, and that of an oxide of Al and Ti 1.5 eV too high. So a change in the barrier for electrons between insulators was no better than predicting none.", "caveats": ["By our own rule, a cell is partly crystallised if its cations' strongest Bragg peak is over half a perfect crystal's. Glassy ones have 0.15 to 0.4 of it, and some lie between.", "The hybrid's gaps of these glasses can miss those of real films by about 2 eV either way. Silica's is 9.9 eV against a measured 8.9 (Afanas'ev and Stesmans, 2000), and MgO's barriers on GaN are 2.3 eV for holes and 0.1 for electrons, against a measured 1.2 and 2.8 (Supardan and colleagues, 2019)."], "quench_ps": 14.1, "partly_crystallised": false, "strongest_bragg_peak_of_the_cations": 0.362, "barriers_ev": {"electrons": 0.391, "holes": 0.646}, "r2scan_gap_at_one_k_point_ev": 1.224, "largest_force_left_ev_angstrom": 0.185, "structure_from_learned_potential": {"lattice_angstrom": [[9.228, 5.328, 0.0], [-9.228, 5.328, 0.0], [0.0, 0.0, 46.062]], "sites_fractional": [["Si", 0.9998, 0.505, 0.5944], ["Si", 0.1651, 0.8341, 0.5956], ["Si", 0.0032, 0.0046, 0.5942], ["Si", 0.1677, 0.3344, 0.5955], ["Si", 0.3311, 0.6646, 0.5948], ["Si", 0.3382, 0.169, 0.5941], ["Si", 0.5016, 0.5044, 0.5961], ["Si", 0.6738, 0.8394, 0.5956], ["Si", 0.4993, 0.0008, 0.5957], ["Si", 0.6676, 0.332, 0.5942], ["Si", 0.8308, 0.6673, 0.594], ["Si", 0.8294, 0.1703, 0.596], ["C", 0.1672, 0.6696, 0.581], ["C", 0.3327, 0.9991, 0.5819], ["C", 0.1703, 0.1699, 0.5809], ["C", 0.3333, 0.4995, 0.5816], ["C", 0.5014, 0.8341, 0.5826], ["C", 0.5028, 0.3373, 0.5817], ["C", 0.6668, 0.6698, 0.5814], ["C", 0.8368, 0.0067, 0.5817], ["C", 0.6646, 0.1653, 0.5807], ["C", 0.8322, 0.5008, 0.5808], ["C", 0.9994, 0.8348, 0.5815], ["C", 0.9999, 0.3358, 0.5828], ["Si", 0.1668, 0.6674, 0.5402], ["Si", 0.3331, 0.9994, 0.5404], ["Si", 0.1674, 0.1675, 0.5401], ["Si", 0.3333, 0.4995, 0.5405], ["Si", 0.5003, 0.8336, 0.5408], ["Si", 0.5004, 0.3343, 0.5404], ["Si", 0.6664, 0.6671, 0.5403], ["Si", 0.8337, 0.0013, 0.5404], ["Si", 0.6662, 0.166, 0.5401], ["Si", 0.833, 0.5, 0.54], ["Si", 1.0, 0.8335, 0.5403], ["Si", 0.9999, 0.3335, 0.5408], ["C", 0.1667, 0.5, 0.5267], ["C", 0.3333, 0.8333, 0.5267], ["C", 0.1667, 1.0, 0.5267], ["C", 0.3333, 0.3333, 0.5267], ["C", 0.5, 0.6667, 0.5267], ["C", 0.5, 0.1667, 0.5267], ["C", 0.6667, 0.5, 0.5267], ["C", 0.8333, 0.8333, 0.5267], ["C", 0.6667, 1.0, 0.5267], ["C", 0.8333, 0.3333, 0.5267], ["C", 0.0, 0.6667, 0.5267], ["C", 0.0, 0.1667, 0.5267], ["Si", 0.1667, 0.5, 0.4856], ["Si", 0.3333, 0.8333, 0.4856], ["Si", 0.1667, 1.0, 0.4856], ["Si", 0.3333, 0.3333, 0.4856], ["Si", 0.5, 0.6667, 0.4856], ["Si", 0.5, 0.1667, 0.4856], ["Si", 0.6667, 0.5, 0.4856], ["Si", 0.8333, 0.8333, 0.4856], ["Si", 0.6667, 1.0, 0.4856], ["Si", 0.8333, 0.3333, 0.4856], ["Si", 0.0, 0.6667, 0.4856], ["Si", 0.0, 0.1667, 0.4856], ["C", 0.1667, 0.6667, 0.4719], ["C", 0.3333, 0.0, 0.4719], ["C", 0.1667, 0.1667, 0.4719], ["C", 0.3333, 0.5, 0.4719], ["C", 0.5, 0.8333, 0.4719], ["C", 0.5, 0.3333, 0.4719], ["C", 0.6667, 0.6667, 0.4719], ["C", 0.8333, 0.0, 0.4719], ["C", 0.6667, 0.1667, 0.4719], ["C", 0.8333, 0.5, 0.4719], ["C", 0.0, 0.8333, 0.4719], ["C", 0.0, 0.3333, 0.4719], ["Si", 0.1667, 0.6667, 0.4309], ["Si", 0.3333, 0.0, 0.4309], ["Si", 0.1667, 0.1667, 0.4309], ["Si", 0.3333, 0.5, 0.4309], ["Si", 0.5, 0.8333, 0.4309], ["Si", 0.5, 0.3333, 0.4309], ["Si", 0.6667, 0.6667, 0.4309], ["Si", 0.8333, 0.0, 0.4309], ["Si", 0.6667, 0.1667, 0.4309], ["Si", 0.8333, 0.5, 0.4309], ["Si", 0.0, 0.8333, 0.4309], ["Si", 0.0, 0.3333, 0.4309], ["C", 1.0, 0.5, 0.4174], ["C", 0.1667, 0.8333, 0.4174], ["C", 0.0, 0.0, 0.4174], ["C", 0.1667, 0.3333, 0.4174], ["C", 0.3333, 0.6667, 0.4174], ["C", 0.3333, 0.1667, 0.4174], ["C", 0.5, 0.5, 0.4174], ["C", 0.6667, 0.8333, 0.4174], ["C", 0.5, 1.0, 0.4174], ["C", 0.6667, 0.3333, 0.4174], ["C", 0.8333, 0.6667, 0.4174], ["C", 0.8333, 0.1667, 0.4174], ["Si", 1.0, 0.5, 0.3763], ["Si", 0.1667, 0.8333, 0.3763], ["Si", 0.0, 0.0, 0.3763], ["Si", 0.1667, 0.3333, 0.3763], ["Si", 0.3333, 0.6667, 0.3763], ["Si", 0.3333, 0.1667, 0.3763], ["Si", 0.5, 0.5, 0.3763], ["Si", 0.6667, 0.8333, 0.3763], ["Si", 0.5, 1.0, 0.3763], ["Si", 0.6667, 0.3333, 0.3763], ["Si", 0.8333, 0.6667, 0.3763], ["Si", 0.8333, 0.1667, 0.3763], ["C", 0.1667, 0.6667, 0.3626], ["C", 0.3333, 0.0, 0.3626], ["C", 0.1667, 0.1667, 0.3626], ["C", 0.3333, 0.5, 0.3626], ["C", 0.5, 0.8333, 0.3626], ["C", 0.5, 0.3333, 0.3626], ["C", 0.6667, 0.6667, 0.3626], ["C", 0.8333, 0.0, 0.3626], ["C", 0.6667, 0.1667, 0.3626], ["C", 0.8333, 0.5, 0.3626], ["C", 0.0, 0.8333, 0.3626], ["C", 0.0, 0.3333, 0.3626], ["H", 0.1667, 0.6667, 0.3394], ["H", 0.3333, 0.0, 0.3394], ["H", 0.1667, 0.1667, 0.3394], ["H", 0.3333, 0.5, 0.3394], ["H", 0.5, 0.8333, 0.3394], ["H", 0.5, 0.3333, 0.3394], ["H", 0.6667, 0.6667, 0.3394], ["H", 0.8333, 0.0, 0.3394], ["H", 0.6667, 0.1667, 0.3394], ["H", 0.8333, 0.5, 0.3394], ["H", 0.0, 0.8333, 0.3394], ["H", 0.0, 0.3333, 0.3394], ["Si", 0.0091, 0.5117, 0.9974], ["Si", 0.1695, 0.8352, 0.0039], ["Si", 0.0013, 0.9996, 0.9973], ["Si", 0.164, 0.3351, 0.9965], ["Si", 0.335, 0.6691, 0.0065], ["Si", 0.3352, 0.1673, 0.9986], ["Si", 0.5032, 0.4997, 0.9997], ["Si", 0.6601, 0.8257, 0.9999], ["Si", 0.498, 0.996, 0.0001], ["Si", 0.6688, 0.3332, 0.9981], ["Si", 0.8317, 0.6644, 0.999], ["Si", 0.8317, 0.1666, 0.9983], ["C", 0.1692, 0.6696, 0.0159], ["C", 0.3353, 0.0027, 0.0143], ["C", 0.1665, 0.1676, 0.0119], ["C", 0.3338, 0.4992, 0.0132], ["C", 0.5017, 0.8347, 0.0156], ["C", 0.5014, 0.3327, 0.0131], ["C", 0.6675, 0.6651, 0.0142], ["C", 0.8325, 0.9975, 0.0118], ["C", 0.6654, 0.1651, 0.013], ["C", 0.836, 0.5007, 0.0126], ["C", 0.9991, 0.8331, 0.013], ["C", 0.9996, 0.3364, 0.012], ["Si", 0.1665, 0.6667, 0.0562], ["Si", 0.3337, 0.0009, 0.0551], ["Si", 0.1661, 0.167, 0.0535], ["Si", 0.3331, 0.4991, 0.0548], ["Si", 0.5008, 0.834, 0.0559], ["Si", 0.5005, 0.3332, 0.0541], ["Si", 0.6672, 0.6661, 0.0547], ["Si", 0.8337, 0.9999, 0.0536], ["Si", 0.6669, 0.167, 0.054], ["Si", 0.8335, 0.4995, 0.0537], ["Si", 0.9998, 0.8335, 0.0545], ["Si", 0.9995, 0.3337, 0.0534], ["C", 0.1667, 0.5, 0.0682], ["C", 0.3333, 0.8333, 0.0682], ["C", 0.1667, 1.0, 0.0682], ["C", 0.3333, 0.3333, 0.0682], ["C", 0.5, 0.6667, 0.0682], ["C", 0.5, 0.1667, 0.0682], ["C", 0.6667, 0.5, 0.0682], ["C", 0.8333, 0.8333, 0.0682], ["C", 0.6667, 1.0, 0.0682], ["C", 0.8333, 0.3333, 0.0682], ["C", 0.0, 0.6667, 0.0682], ["C", 0.0, 0.1667, 0.0682], ["Si", 0.1667, 0.5, 0.1093], ["Si", 0.3333, 0.8333, 0.1093], ["Si", 0.1667, 1.0, 0.1093], ["Si", 0.3333, 0.3333, 0.1093], ["Si", 0.5, 0.6667, 0.1093], ["Si", 0.5, 0.1667, 0.1093], ["Si", 0.6667, 0.5, 0.1093], ["Si", 0.8333, 0.8333, 0.1093], ["Si", 0.6667, 1.0, 0.1093], ["Si", 0.8333, 0.3333, 0.1093], ["Si", 0.0, 0.6667, 0.1093], ["Si", 0.0, 0.1667, 0.1093], ["C", 0.1667, 0.6667, 0.123], ["C", 0.3333, 0.0, 0.123], ["C", 0.1667, 0.1667, 0.123], ["C", 0.3333, 0.5, 0.123], ["C", 0.5, 0.8333, 0.123], ["C", 0.5, 0.3333, 0.123], ["C", 0.6667, 0.6667, 0.123], ["C", 0.8333, 0.0, 0.123], ["C", 0.6667, 0.1667, 0.123], ["C", 0.8333, 0.5, 0.123], ["C", 0.0, 0.8333, 0.123], ["C", 0.0, 0.3333, 0.123], ["Si", 0.1667, 0.6667, 0.164], ["Si", 0.3333, 0.0, 0.164], ["Si", 0.1667, 0.1667, 0.164], ["Si", 0.3333, 0.5, 0.164], ["Si", 0.5, 0.8333, 0.164], ["Si", 0.5, 0.3333, 0.164], ["Si", 0.6667, 0.6667, 0.164], ["Si", 0.8333, 0.0, 0.164], ["Si", 0.6667, 0.1667, 0.164], ["Si", 0.8333, 0.5, 0.164], ["Si", 0.0, 0.8333, 0.164], ["Si", 0.0, 0.3333, 0.164], ["C", 1.0, 0.5, 0.1775], ["C", 0.1667, 0.8333, 0.1775], ["C", 0.0, 0.0, 0.1775], ["C", 0.1667, 0.3333, 0.1775], ["C", 0.3333, 0.6667, 0.1775], ["C", 0.3333, 0.1667, 0.1775], ["C", 0.5, 0.5, 0.1775], ["C", 0.6667, 0.8333, 0.1775], ["C", 0.5, 1.0, 0.1775], ["C", 0.6667, 0.3333, 0.1775], ["C", 0.8333, 0.6667, 0.1775], ["C", 0.8333, 0.1667, 0.1775], ["Si", 1.0, 0.5, 0.2186], ["Si", 0.1667, 0.8333, 0.2186], ["Si", 0.0, 0.0, 0.2186], ["Si", 0.1667, 0.3333, 0.2186], ["Si", 0.3333, 0.6667, 0.2186], ["Si", 0.3333, 0.1667, 0.2186], ["Si", 0.5, 0.5, 0.2186], ["Si", 0.6667, 0.8333, 0.2186], ["Si", 0.5, 1.0, 0.2186], ["Si", 0.6667, 0.3333, 0.2186], ["Si", 0.8333, 0.6667, 0.2186], ["Si", 0.8333, 0.1667, 0.2186], ["C", 0.1667, 0.6667, 0.2323], ["C", 0.3333, 0.0, 0.2323], ["C", 0.1667, 0.1667, 0.2323], ["C", 0.3333, 0.5, 0.2323], ["C", 0.5, 0.8333, 0.2323], ["C", 0.5, 0.3333, 0.2323], ["C", 0.6667, 0.6667, 0.2323], ["C", 0.8333, 0.0, 0.2323], ["C", 0.6667, 0.1667, 0.2323], ["C", 0.8333, 0.5, 0.2323], ["C", 0.0, 0.8333, 0.2323], ["C", 0.0, 0.3333, 0.2323], ["H", 0.1667, 0.6667, 0.2556], ["H", 0.3333, 0.0, 0.2556], ["H", 0.1667, 0.1667, 0.2556], ["H", 0.3333, 0.5, 0.2556], ["H", 0.5, 0.8333, 0.2556], ["H", 0.5, 0.3333, 0.2556], ["H", 0.6667, 0.6667, 0.2556], ["H", 0.8333, 0.0, 0.2556], ["H", 0.6667, 0.1667, 0.2556], ["H", 0.8333, 0.5, 0.2556], ["H", 0.0, 0.8333, 0.2556], ["H", 0.0, 0.3333, 0.2556], ["O", 0.645, 0.0127, 0.679], ["La", 0.1067, 0.5909, 0.8656], ["N", 0.9464, 0.6252, 0.6851], ["O", 0.9975, 0.9729, 0.8447], ["O", 0.6244, 0.8012, 0.9658], ["O", 0.6055, 0.6311, 0.6997], ["O", 0.7056, 0.1895, 0.7452], ["O", 0.2582, 0.2514, 0.8446], ["O", 0.4806, 0.9703, 0.9657], ["O", 0.7445, 0.5055, 0.7417], ["N", 0.1706, 0.3515, 0.96], ["O", 0.7426, 0.9856, 0.8536], ["La", 0.9363, 0.3658, 0.9302], ["O", 0.8643, 0.3902, 0.8508], ["O", 0.8898, 0.9751, 0.7128], ["N", 0.0454, 0.5591, 0.9618], ["O", 0.4661, 0.6811, 0.7476], ["La", 0.309, 0.3119, 0.7942], ["La", 0.6626, 0.174, 0.8041], ["La", 0.9613, 0.6316, 0.8034], ["O", 0.4655, 0.2117, 0.785], ["La", 0.2654, 0.0233, 0.8554], ["O", 0.7561, 0.7466, 0.906], ["La", 0.1445, 0.5108, 0.669], ["La", 0.8835, 0.7493, 0.72], ["O", 0.1521, 0.471, 0.8192], ["La", 0.6528, 0.4759, 0.664], ["La", 0.6248, 0.9373, 0.7366], ["La", 0.3423, 0.5649, 0.9406], ["Al", 0.6876, 0.3252, 0.8679], ["La", 0.1406, 0.2271, 0.7222], ["O", 0.4087, 0.4132, 0.912], ["La", 0.2729, 0.9542, 0.7715], ["O", 0.1661, 0.3197, 0.6318], ["O", 0.9233, 0.1764, 0.8054], ["O", 0.099, 0.3613, 0.7587], ["O", 0.5815, 0.9619, 0.9049], ["O", 0.2999, 0.4697, 0.6965], ["O", 0.3181, 0.7605, 0.6835], ["O", 0.8935, 0.4053, 0.7841], ["La", 0.4934, 0.1038, 0.9272], ["O", 0.809, 0.174, 0.6317], ["O", 0.0223, 0.0234, 0.6297], ["La", 0.4103, 0.4723, 0.8649], ["O", 0.4479, 0.7811, 0.8542], ["O", 0.0039, 0.9896, 0.9616], ["La", 0.5348, 0.2615, 0.7326], ["O", 0.4152, 0.3998, 0.7436], ["Al", 0.1877, 0.1722, 0.6443], ["La", 0.5079, 0.7459, 0.6629], ["O", 0.6268, 0.4589, 0.8662], ["O", 0.8038, 0.7142, 0.8111], ["O", 0.1759, 0.1242, 0.6802], ["La", 0.9822, 0.1871, 0.8568], ["O", 0.6699, 0.3331, 0.9629], ["La", 0.376, 0.7233, 0.8077], ["O", 0.0175, 0.7875, 0.7635], ["O", 0.5121, 0.5168, 0.6316], ["La", 0.7722, 0.7801, 0.8583], ["O", 0.3353, 0.1671, 0.6298], ["N", 0.239, 0.9916, 0.9036], ["O", 0.1483, 0.8234, 0.6318], ["O", 0.3384, 0.1554, 0.9636], ["O", 0.4678, 0.5486, 0.812], ["O", 0.355, 0.0214, 0.7247], ["La", 0.3253, 0.9721, 0.6749], ["O", 0.7052, 0.3129, 0.906], ["O", 0.9814, 0.6063, 0.903], ["O", 0.9995, 0.5245, 0.6298], ["Al", 0.4401, 0.55, 0.7213], ["N", 0.1933, 0.7972, 0.8193], ["La", 0.9414, 0.9658, 0.7929], ["Al", 0.6479, 0.1553, 0.6524], ["O", 0.503, 0.5036, 0.9648], ["O", 0.9843, 0.2916, 0.696], ["Al", 0.9884, 0.6722, 0.6472], ["La", 0.7685, 0.9536, 0.9306], ["La", 0.189, 0.1812, 0.9284], ["O", 0.2007, 0.4905, 0.8942], ["O", 0.8324, 0.6697, 0.9637], ["La", 0.6291, 0.6124, 0.7742], ["O", 0.5003, 0.0111, 0.6316], ["O", 0.8244, 0.1624, 0.9629], ["O", 0.3201, 0.6489, 0.6298], ["O", 0.8342, 0.6611, 0.6299], ["Al", 0.5741, 0.9665, 0.8666], ["La", 0.9067, 0.3991, 0.7323], ["La", 0.0555, 0.7777, 0.9372], ["O", 0.7468, 0.8524, 0.7642], ["Al", 0.0247, 0.3573, 0.7931], ["O", 0.6955, 0.8531, 0.6306], ["La", 0.6636, 0.5051, 0.9266], ["La", 0.8766, 0.0532, 0.6681], ["N", 0.5553, 0.1284, 0.8533], ["O", 0.6695, 0.3183, 0.6296], ["O", 0.1599, 0.1048, 0.7684], ["O", 0.504, 0.9467, 0.7818], ["O", 0.9696, 0.1596, 0.9058], ["O", 0.5797, 0.2298, 0.6808]]}, "structure_after_r2scan": {"lattice_angstrom": [[9.228, 5.328, 0.0], [-9.228, 5.328, 0.0], [0.0, 0.0, 46.062]], "sites_fractional": [["Si", 0.9981, 0.5017, 0.5939], ["Si", 0.1629, 0.8308, 0.5956], ["Si", 0.0029, 0.0027, 0.5949], ["Si", 0.1667, 0.3313, 0.5959], ["Si", 0.3279, 0.6611, 0.595], ["Si", 0.3368, 0.1666, 0.5938], ["Si", 0.4999, 0.5012, 0.596], ["Si", 0.6714, 0.836, 0.5955], ["Si", 0.4969, 0.9983, 0.5952], ["Si", 0.6663, 0.3296, 0.5941], ["Si", 0.8287, 0.6641, 0.5941], ["Si", 0.8278, 0.1675, 0.5959], ["C", 0.1655, 0.6672, 0.5809], ["C", 0.3305, 0.9964, 0.5816], ["C", 0.1687, 0.1674, 0.5809], ["C", 0.3318, 0.497, 0.5817], ["C", 0.4991, 0.8314, 0.5827], ["C", 0.5018, 0.335, 0.5814], ["C", 0.6653, 0.6672, 0.5814], ["C", 0.8358, 0.004, 0.5821], ["C", 0.6633, 0.1632, 0.5806], ["C", 0.8308, 0.4985, 0.5806], ["C", 0.9976, 0.8327, 0.5819], ["C", 0.999, 0.333, 0.5829], ["Si", 0.1667, 0.6671, 0.5402], ["Si", 0.3325, 0.9987, 0.5404], ["Si", 0.167, 0.1671, 0.5402], ["Si", 0.333, 0.499, 0.5406], ["Si", 0.4998, 0.8329, 0.5409], ["Si", 0.5004, 0.3341, 0.5404], ["Si", 0.6662, 0.6666, 0.5404], ["Si", 0.8338, 0.001, 0.5407], ["Si", 0.666, 0.1657, 0.5401], ["Si", 0.8326, 0.4996, 0.54], ["Si", 0.9996, 0.8333, 0.5405], ["Si", 0.9999, 0.333, 0.5409], ["C", 0.1667, 0.5, 0.5267], ["C", 0.3333, 0.8333, 0.5267], ["C", 0.1667, 1.0, 0.5267], ["C", 0.3333, 0.3333, 0.5267], ["C", 0.5, 0.6667, 0.5267], ["C", 0.5, 0.1667, 0.5267], ["C", 0.6667, 0.5, 0.5267], ["C", 0.8333, 0.8333, 0.5267], ["C", 0.6667, 1.0, 0.5267], ["C", 0.8333, 0.3333, 0.5267], ["C", 0.0, 0.6667, 0.5267], ["C", 0.0, 0.1667, 0.5267], ["Si", 0.1667, 0.5, 0.4856], ["Si", 0.3333, 0.8333, 0.4856], ["Si", 0.1667, 1.0, 0.4856], ["Si", 0.3333, 0.3333, 0.4856], ["Si", 0.5, 0.6667, 0.4856], ["Si", 0.5, 0.1667, 0.4856], ["Si", 0.6667, 0.5, 0.4856], ["Si", 0.8333, 0.8333, 0.4856], ["Si", 0.6667, 1.0, 0.4856], ["Si", 0.8333, 0.3333, 0.4856], ["Si", 0.0, 0.6667, 0.4856], ["Si", 0.0, 0.1667, 0.4856], ["C", 0.1667, 0.6667, 0.4719], ["C", 0.3333, 0.0, 0.4719], ["C", 0.1667, 0.1667, 0.4719], ["C", 0.3333, 0.5, 0.4719], ["C", 0.5, 0.8333, 0.4719], ["C", 0.5, 0.3333, 0.4719], ["C", 0.6667, 0.6667, 0.4719], ["C", 0.8333, 0.0, 0.4719], ["C", 0.6667, 0.1667, 0.4719], ["C", 0.8333, 0.5, 0.4719], ["C", 0.0, 0.8333, 0.4719], ["C", 0.0, 0.3333, 0.4719], ["Si", 0.1667, 0.6667, 0.4309], ["Si", 0.3333, 0.0, 0.4309], ["Si", 0.1667, 0.1667, 0.4309], ["Si", 0.3333, 0.5, 0.4309], ["Si", 0.5, 0.8333, 0.4309], ["Si", 0.5, 0.3333, 0.4309], ["Si", 0.6667, 0.6667, 0.4309], ["Si", 0.8333, 0.0, 0.4309], ["Si", 0.6667, 0.1667, 0.4309], ["Si", 0.8333, 0.5, 0.4309], ["Si", 0.0, 0.8333, 0.4309], ["Si", 0.0, 0.3333, 0.4309], ["C", 1.0, 0.5, 0.4174], ["C", 0.1667, 0.8333, 0.4174], ["C", 0.0, 0.0, 0.4174], ["C", 0.1667, 0.3333, 0.4174], ["C", 0.3333, 0.6667, 0.4174], ["C", 0.3333, 0.1667, 0.4174], ["C", 0.5, 0.5, 0.4174], ["C", 0.6667, 0.8333, 0.4174], ["C", 0.5, 1.0, 0.4174], ["C", 0.6667, 0.3333, 0.4174], ["C", 0.8333, 0.6667, 0.4174], ["C", 0.8333, 0.1667, 0.4174], ["Si", 1.0, 0.5, 0.3763], ["Si", 0.1667, 0.8333, 0.3763], ["Si", 0.0, 0.0, 0.3763], ["Si", 0.1667, 0.3333, 0.3763], ["Si", 0.3333, 0.6667, 0.3763], ["Si", 0.3333, 0.1667, 0.3763], ["Si", 0.5, 0.5, 0.3763], ["Si", 0.6667, 0.8333, 0.3763], ["Si", 0.5, 1.0, 0.3763], ["Si", 0.6667, 0.3333, 0.3763], ["Si", 0.8333, 0.6667, 0.3763], ["Si", 0.8333, 0.1667, 0.3763], ["C", 0.1667, 0.6667, 0.3626], ["C", 0.3333, 0.0, 0.3626], ["C", 0.1667, 0.1667, 0.3626], ["C", 0.3333, 0.5, 0.3626], ["C", 0.5, 0.8333, 0.3626], ["C", 0.5, 0.3333, 0.3626], ["C", 0.6667, 0.6667, 0.3626], ["C", 0.8333, 0.0, 0.3626], ["C", 0.6667, 0.1667, 0.3626], ["C", 0.8333, 0.5, 0.3626], ["C", 0.0, 0.8333, 0.3626], ["C", 0.0, 0.3333, 0.3626], ["H", 0.1667, 0.6667, 0.3394], ["H", 0.3333, 0.0, 0.3394], ["H", 0.1667, 0.1667, 0.3394], ["H", 0.3333, 0.5, 0.3394], ["H", 0.5, 0.8333, 0.3394], ["H", 0.5, 0.3333, 0.3394], ["H", 0.6667, 0.6667, 0.3394], ["H", 0.8333, 0.0, 0.3394], ["H", 0.6667, 0.1667, 0.3394], ["H", 0.8333, 0.5, 0.3394], ["H", 0.0, 0.8333, 0.3394], ["H", 0.0, 0.3333, 0.3394], ["Si", 0.008, 0.5148, 0.9978], ["Si", 0.1667, 0.8313, 0.0067], ["Si", 1.0, 0.9998, 0.9969], ["Si", 0.1633, 0.3369, 0.9958], ["Si", 0.3355, 0.6683, 0.0094], ["Si", 0.3349, 0.1672, 0.9983], ["Si", 0.5042, 0.4998, 0.9994], ["Si", 0.662, 0.8265, 0.9992], ["Si", 0.4957, 0.9943, 0.0001], ["Si", 0.6695, 0.3327, 0.9984], ["Si", 0.8283, 0.6613, 0.999], ["Si", 0.8292, 0.163, 0.9982], ["C", 0.1699, 0.6683, 0.0166], ["C", 0.3323, 0.0003, 0.014], ["C", 0.1664, 0.1684, 0.0112], ["C", 0.3333, 0.499, 0.0128], ["C", 0.5019, 0.8339, 0.0153], ["C", 0.5011, 0.3321, 0.0129], ["C", 0.6666, 0.6653, 0.0141], ["C", 0.8325, 0.997, 0.012], ["C", 0.6637, 0.1631, 0.0129], ["C", 0.8351, 0.5005, 0.0132], ["C", 0.9983, 0.8318, 0.0123], ["C", 0.998, 0.3362, 0.0113], ["Si", 0.1664, 0.6663, 0.057], ["Si", 0.3334, 0.0009, 0.0552], ["Si", 0.1658, 0.1673, 0.053], ["Si", 0.3332, 0.4989, 0.055], ["Si", 0.5015, 0.8341, 0.0559], ["Si", 0.5007, 0.3334, 0.0538], ["Si", 0.667, 0.6659, 0.0544], ["Si", 0.8338, 0.9997, 0.0535], ["Si", 0.6665, 0.1665, 0.0539], ["Si", 0.8328, 0.4989, 0.0539], ["Si", 0.9994, 0.8335, 0.0547], ["Si", 0.9986, 0.3332, 0.053], ["C", 0.1667, 0.5, 0.0682], ["C", 0.3333, 0.8333, 0.0682], ["C", 0.1667, 1.0, 0.0682], ["C", 0.3333, 0.3333, 0.0682], ["C", 0.5, 0.6667, 0.0682], ["C", 0.5, 0.1667, 0.0682], ["C", 0.6667, 0.5, 0.0682], ["C", 0.8333, 0.8333, 0.0682], ["C", 0.6667, 1.0, 0.0682], ["C", 0.8333, 0.3333, 0.0682], ["C", 0.0, 0.6667, 0.0682], ["C", 0.0, 0.1667, 0.0682], ["Si", 0.1667, 0.5, 0.1093], ["Si", 0.3333, 0.8333, 0.1093], ["Si", 0.1667, 1.0, 0.1093], ["Si", 0.3333, 0.3333, 0.1093], ["Si", 0.5, 0.6667, 0.1093], ["Si", 0.5, 0.1667, 0.1093], ["Si", 0.6667, 0.5, 0.1093], ["Si", 0.8333, 0.8333, 0.1093], ["Si", 0.6667, 1.0, 0.1093], ["Si", 0.8333, 0.3333, 0.1093], ["Si", 0.0, 0.6667, 0.1093], ["Si", 0.0, 0.1667, 0.1093], ["C", 0.1667, 0.6667, 0.123], ["C", 0.3333, 0.0, 0.123], ["C", 0.1667, 0.1667, 0.123], ["C", 0.3333, 0.5, 0.123], ["C", 0.5, 0.8333, 0.123], ["C", 0.5, 0.3333, 0.123], ["C", 0.6667, 0.6667, 0.123], ["C", 0.8333, 0.0, 0.123], ["C", 0.6667, 0.1667, 0.123], ["C", 0.8333, 0.5, 0.123], ["C", 0.0, 0.8333, 0.123], ["C", 0.0, 0.3333, 0.123], ["Si", 0.1667, 0.6667, 0.164], ["Si", 0.3333, 0.0, 0.164], ["Si", 0.1667, 0.1667, 0.164], ["Si", 0.3333, 0.5, 0.164], ["Si", 0.5, 0.8333, 0.164], ["Si", 0.5, 0.3333, 0.164], ["Si", 0.6667, 0.6667, 0.164], ["Si", 0.8333, 0.0, 0.164], ["Si", 0.6667, 0.1667, 0.164], ["Si", 0.8333, 0.5, 0.164], ["Si", 0.0, 0.8333, 0.164], ["Si", 0.0, 0.3333, 0.164], ["C", 1.0, 0.5, 0.1775], ["C", 0.1667, 0.8333, 0.1775], ["C", 0.0, 0.0, 0.1775], ["C", 0.1667, 0.3333, 0.1775], ["C", 0.3333, 0.6667, 0.1775], ["C", 0.3333, 0.1667, 0.1775], ["C", 0.5, 0.5, 0.1775], ["C", 0.6667, 0.8333, 0.1775], ["C", 0.5, 1.0, 0.1775], ["C", 0.6667, 0.3333, 0.1775], ["C", 0.8333, 0.6667, 0.1775], ["C", 0.8333, 0.1667, 0.1775], ["Si", 1.0, 0.5, 0.2186], ["Si", 0.1667, 0.8333, 0.2186], ["Si", 0.0, 0.0, 0.2186], ["Si", 0.1667, 0.3333, 0.2186], ["Si", 0.3333, 0.6667, 0.2186], ["Si", 0.3333, 0.1667, 0.2186], ["Si", 0.5, 0.5, 0.2186], ["Si", 0.6667, 0.8333, 0.2186], ["Si", 0.5, 1.0, 0.2186], ["Si", 0.6667, 0.3333, 0.2186], ["Si", 0.8333, 0.6667, 0.2186], ["Si", 0.8333, 0.1667, 0.2186], ["C", 0.1667, 0.6667, 0.2323], ["C", 0.3333, 0.0, 0.2323], ["C", 0.1667, 0.1667, 0.2323], ["C", 0.3333, 0.5, 0.2323], ["C", 0.5, 0.8333, 0.2323], ["C", 0.5, 0.3333, 0.2323], ["C", 0.6667, 0.6667, 0.2323], ["C", 0.8333, 0.0, 0.2323], ["C", 0.6667, 0.1667, 0.2323], ["C", 0.8333, 0.5, 0.2323], ["C", 0.0, 0.8333, 0.2323], ["C", 0.0, 0.3333, 0.2323], ["H", 0.1667, 0.6667, 0.2556], ["H", 0.3333, 0.0, 0.2556], ["H", 0.1667, 0.1667, 0.2556], ["H", 0.3333, 0.5, 0.2556], ["H", 0.5, 0.8333, 0.2556], ["H", 0.5, 0.3333, 0.2556], ["H", 0.6667, 0.6667, 0.2556], ["H", 0.8333, 0.0, 0.2556], ["H", 0.6667, 0.1667, 0.2556], ["H", 0.8333, 0.5, 0.2556], ["H", 0.0, 0.8333, 0.2556], ["H", 0.0, 0.3333, 0.2556], ["O", 0.6328, 0.9994, 0.6787], ["La", 0.0836, 0.553, 0.8643], ["N", 0.9437, 0.6098, 0.6844], ["O", 0.9811, 0.9565, 0.84], ["O", 0.6314, 0.8082, 0.9648], ["O", 0.5794, 0.6115, 0.7014], ["O", 0.6745, 0.1591, 0.7464], ["O", 0.2477, 0.2275, 0.8458], ["O", 0.4666, 0.959, 0.9662], ["O", 0.7199, 0.4719, 0.7395], ["N", 0.1729, 0.3613, 0.9593], ["O", 0.7566, 0.9788, 0.8698], ["La", 0.936, 0.3626, 0.9333], ["O", 0.8511, 0.3531, 0.8509], ["O", 0.9229, 0.9583, 0.7079], ["N", 0.0528, 0.5807, 0.9631], ["O", 0.4223, 0.6493, 0.7492], ["La", 0.2754, 0.2887, 0.7936], ["La", 0.635, 0.1491, 0.8033], ["La", 0.932, 0.6099, 0.8044], ["O", 0.4373, 0.1817, 0.7849], ["La", 0.2444, 0.9992, 0.8547], ["O", 0.7903, 0.7471, 0.9063], ["La", 0.1286, 0.4955, 0.6692], ["La", 0.8744, 0.7274, 0.719], ["O", 0.1296, 0.4127, 0.8197], ["La", 0.6426, 0.4594, 0.6641], ["La", 0.5539, 0.9023, 0.7343], ["La", 0.3557, 0.5712, 0.9378], ["Al", 0.6786, 0.292, 0.8687], ["La", 0.1234, 0.2004, 0.7209], ["O", 0.4159, 0.4111, 0.9119], ["La", 0.2505, 0.9298, 0.7716], ["O", 0.1663, 0.315, 0.6322], ["O", 0.874, 0.1391, 0.8069], ["O", 0.0603, 0.3087, 0.7605], ["O", 0.5349, 0.9077, 0.9065], ["O", 0.2754, 0.4461, 0.6964], ["O", 0.3253, 0.7506, 0.6859], ["O", 0.8749, 0.387, 0.7849], ["La", 0.4738, 0.0771, 0.9259], ["O", 0.8059, 0.1689, 0.6317], ["O", 0.0246, 0.0227, 0.6307], ["La", 0.411, 0.4509, 0.8633], ["O", 0.504, 0.7692, 0.8494], ["O", 0.0007, 0.9892, 0.9613], ["La", 0.508, 0.2399, 0.7325], ["O", 0.3904, 0.3785, 0.7438], ["Al", 0.1933, 0.1705, 0.6453], ["La", 0.4997, 0.7232, 0.6622], ["O", 0.6222, 0.4284, 0.8655], ["O", 0.777, 0.7041, 0.8085], ["O", 0.2119, 0.1301, 0.6809], ["La", 0.9808, 0.1735, 0.8568], ["O", 0.6786, 0.3343, 0.9632], ["La", 0.3614, 0.6939, 0.8082], ["O", 0.9987, 0.7567, 0.7639], ["O", 0.5087, 0.5103, 0.6316], ["La", 0.7585, 0.7696, 0.8577], ["O", 0.3366, 0.1652, 0.6292], ["N", 0.2237, 0.9822, 0.9031], ["O", 0.1446, 0.8167, 0.632], ["O", 0.3399, 0.1536, 0.9633], ["O", 0.4464, 0.5164, 0.8093], ["O", 0.3614, 0.9843, 0.7264], ["La", 0.3242, 0.9583, 0.6738], ["O", 0.6928, 0.2819, 0.9069], ["O", 0.9636, 0.5775, 0.9025], ["O", 0.9953, 0.5183, 0.6293], ["Al", 0.4101, 0.5271, 0.7218], ["N", 0.1679, 0.7505, 0.8231], ["La", 0.9092, 0.9485, 0.788], ["Al", 0.6441, 0.1482, 0.652], ["O", 0.5047, 0.5039, 0.9645], ["O", 0.9658, 0.2681, 0.6949], ["Al", 0.9827, 0.6635, 0.6468], ["La", 0.7684, 0.9526, 0.9272], ["La", 0.1884, 0.1838, 0.9293], ["O", 0.2267, 0.4996, 0.8909], ["O", 0.8235, 0.6614, 0.964], ["La", 0.6092, 0.5951, 0.7709], ["O", 0.496, 0.0081, 0.6311], ["O", 0.8203, 0.1527, 0.9628], ["O", 0.3118, 0.6431, 0.63], ["O", 0.8289, 0.6538, 0.6301], ["Al", 0.572, 0.9416, 0.8688], ["La", 0.8773, 0.3613, 0.7324], ["La", 0.0274, 0.769, 0.9321], ["O", 0.7198, 0.8324, 0.7574], ["Al", 0.9893, 0.319, 0.7943], ["O", 0.6894, 0.8459, 0.6307], ["La", 0.6625, 0.4887, 0.9267], ["La", 0.8605, 0.0349, 0.6672], ["N", 0.5476, 0.0953, 0.8544], ["O", 0.6671, 0.314, 0.6296], ["O", 0.1393, 0.0747, 0.7664], ["O", 0.471, 0.914, 0.783], ["O", 0.9786, 0.1759, 0.9073], ["O", 0.5775, 0.2206, 0.6809]]}, "definitions": "The barrier for holes is the channel's valence edge less the insulator's, and that for electrons is the insulator's conduction edge less the channel's. By our own rule, the glass's valence edge passes over one filled level for every 20 anions, which in oxides usually puts it 0.2 to 0.7 eV under the highest, and with nitrogen can put it further. Its conduction edge passes over up to as many empty levels that are spread over fewer than ten atoms.", "run_times": ["r²SCAN and HSE06 on the channel's crystal (8 atoms): 8 s on 16 vCPUs (Intel Xeon).", "melt, quench and vibrations of the glass with PET-MAD, 6 runs (97 atoms): 1,445 to 1,793 s each on 4 vCPUs (AMD EPYC).", "r²SCAN relaxation of the glass in the DFT code, 6 runs (97 atoms): 278 to 640 s each on 16 vCPUs (AMD EPYC, Intel Xeon).", "levels of the glass in the DFT code, once with HSE06 and twice with dielectric-dependent PBE0, 6 runs (97 atoms): 256 to 972 s each on 16 vCPUs (AMD EPYC, Intel Xeon).", "melt and quench of the insulator on the channel with PET-MAD, 10 runs (267 atoms): 594 to 1,360 s each on 16 vCPUs (AMD EPYC, Intel Xeon).", "r²SCAN relaxation of the stack in the DFT code, 10 runs (363 atoms): 257 to 464 s each on 16 vCPUs (AMD EPYC, Intel Xeon)."]}